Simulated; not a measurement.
{"formula": "Ag2Zn4Ga", "space_group": "C2/m", "property": "plasma frequency and Fermi velocity", "method": {"name": "r²SCAN", "program": "The DFT code and BoltzTraP2 26.3.1", "known_error": "In our tests on 28 metals, its plasma frequencies missed the measured ones by 13% in the median and were mostly too high, most of all in the magnets Fe and FeSn, at 1.7 and 2.6 times the measured."}, "notes": ["BoltzTraP2 interpolated the bands from 2818 irreducible k-points. The sums over the Fermi surface are at 300 K, without spin–orbit coupling. The plasma frequency is Drude's, unscreened. All electrons are taken to have one mean free path λ, which isn't calculated. Correlations that make electrons heavier are left out."], "structure": {"cell": {"a": 5.218, "b": 8.432, "c": 5.3, "beta": 105.79}, "sites": [["Ag", "2a", 0, 0, 0], ["Ag", "2d", 0, 0.5, 0.5], ["Zn", "8j", 0.2018, 0.2302, 0.7306], ["Ga", "2b", 0, 0.5, 0]], "relaxed_in": "r²SCAN", "starting_structure": "a calculated one from the Alexandria database"}, "values": {"plasma_frequency_eV": 6.88, "rms_fermi_velocity_1e5_m_per_s": 11.6, "resistivity_times_mean_free_path_1e-16_ohm_m2": 12.7, "lowest_plasma_frequency_eV": 6.66, "highest_plasma_frequency_eV": 7.18, "resistivity_times_mean_free_path_along_best_axis_1e-16_ohm_m2": 12.1, "resistivity_times_mean_free_path_along_worst_axis_1e-16_ohm_m2": 13.1}, "ground_state": {"method": "r²SCAN", "program": "dft", "energy_above_hull_meV_per_atom": 70, "magnetic_order": "none"}, "notes_on_the_results": {"notes": ["The plasma frequency is 7.18 eV at 13° from [10−1], 6.78 along b and 6.66 at 12° from [101], with a root mean square of 6.88. On their own k-mesh, these sums have 0.21 states per eV and atom at the Fermi level.", "The resistivity times λ is 12.1 × 10⁻¹⁶ Ω m² at 7° from a, 12.9 along b and 13.1 at 7° from the normal to the ab plane, with a harmonic mean of 12.7.", "The remaining notes are on the crystal's structure and ground state.", "The crystal's relaxation began in space group P-1 with 7 atoms in the primitive cell, and ended within 0.03 Å of the higher symmetry of space group C2/m."]}, "run_times": {"this_property": ["r²SCAN single point with band energies, 7 runs (7 atoms, 420 k-points): from 14 s (bands at 361 k-points) to 31 s (bands at 939 k-points) on 16 vCPUs (Intel Xeon), summing to 2.5 min.", "BoltzTraP2, band interpolation and Boltzmann transport, 3 runs (7 atoms, 4 bands): from 12 s (361 irreducible k-points) to 60 s (2,818 irreducible k-points) on 4 vCPUs (AMD EPYC), summing to 86 s.", "Together these used 47 vCPU-minutes."]}}